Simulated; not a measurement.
{"defect": "a dangling bond on O, backed by two Hf", "passivant": "F in place of the O", "place": "1.2 Å into the amorphous HfO₂ from interface 1, monolayer MoS₂ under amorphous HfO₂", "stack": "amorphous HfO₂ on monolayer MoS₂", "series": ["one dangling bond's passivants (at H192, a dangling bond on O, backed by two Hf) in a stack of amorphous HfO₂ on monolayer MoS₂, by the passivant", "F in place of the O on the dangling bonds in a stack of amorphous HfO₂ on monolayer MoS₂"], "model": "The clean cell has 198 atoms and is 12.7 × 11.0 Å in the plane. It repeats 6 Å of monolayer MoS₂ and 13 Å of amorphous HfO₂, with no vacuum. The periodic stack alternates unstrained monolayer MoS₂ with amorphous HfO₂, whose outermost O atoms are 11 Å apart, across van der Waals gaps. One S atom has a weak bond of 2.9 Å to an exposed Hf. The oxide's faces have 2.9 hydroxyl groups per nm². The oxide was melted and quenched alone, between flat walls, on the learned potential NEP89, and then annealed on the learned potential PET-MAD, while a restraint kept the film from polarising along the normal. This one was chosen from 8 that r²SCAN+rVV10 relaxed, by their energies, gaps, built-in fields and odd coordinations. r²SCAN+rVV10 aged it by keeping whichever of 252 local disturbances lowered it without ordering the glass further, and relaxed its atoms and its period. It is one model of many possible local structures.", "method": "Plane-wave PAW DFT in our DFT code, with waves that fade out about a cutoff of 510 eV and end at 561, the one k-point (¼, ¼, ¼) and 0.01 eV of Gaussian smearing. The meta-GGA r²SCAN and the screened hybrid HSE06 each relaxed all the atoms, at a fixed lattice. In this stack r²SCAN has rVV10 and HSE06 has D3(BJ), and the others have no dispersion. In the model that corrects for periodic images, the sheet has its bulk crystal's permittivities over one layer's spacing, and a further 0.6 Å of vacuum, with smoothed edges, parts it from the insulator on each side. That width was fitted to the far atoms' potentials in 58 charged states of such stacks with glasses, and in five with h-BN. The learned potential PET-MAD, which knows no charge, relaxed 9 starts of the bare defect and 12 with the passivant, and proposed their forms. Rough neutral single points, and then the relaxed states' orbitals, suggested which charges could be stable with the Fermi level between about -0.8 and 3.7 eV on HSE06's scale below. No charge past ±4 was tried, nor past ±2 in a cell that differs from the clean one only by an O atom or an added H. r²SCAN relaxed the likeliest forms, and any that were built by rule, with the charge +3, +2, +1, 0 or −1 when bare and 0 with the passivant. HSE06 relaxed the lowest of them, and further starts. Each charge's lowest state was then solved again with a free spin and a search for lower electronic states. A charge counts only if it stays at the defect, and its periodic images are removed by this study's own solution of Komsa and Pasquarello's model for layered dielectrics. The single points are only of the charges that HSE06 holds. So small a cell can't show a shallow level. A layer's band edges are calculated apart, in the same functional on a k-mesh, and lined up by the potential at its inner atoms. They are the bulk material's, and lack a thin layer's confinement, though a monolayer's are those of the lone sheet. A crystal's have r²SCAN's shift from spin–orbit coupling, which nothing else has, and a glass's lie in the tails of its bands. No energy has vibrations or temperature.", "known_errors": "Against 10 measured activation energies of H₂'s reaction with dangling bonds and of the H's loss, with zero-point terms, HSE06 was 0.35 eV off on average (16% of their size). That missed our marks, but beat predicting no change between like cases. The others' mean misses were: HISS 0.36 eV (17%), r²SCAN 0.39 eV (18%). At the Si and Ge of a channel, its barriers counted from H₂ in the gas were on average 0.33 eV too low (21%), and its energies to free an H atom 0.48 eV too high (18%). Some of the measured barriers count from H₂ dissolved in the oxide, which could move that first error by 0.1 eV (6%) either way. Those are all in Si, SiGe, SiC or SiO₂, and no other material's, passivant's or step's energy was checked. r²SCAN's anharmonic X–H stretches were on average 2.6% from 12 measured ones, some of them on free surfaces. That failed our check, as it did no better between like cases than predicting no change. Against 10 measured levels of dangling bonds at Si and SiC under SiO₂, HSE06 was 0.58 eV off on average (28% of the gap). That failed our check, as it did no better between like cases than predicting no change. On Si its +1/0 levels were on average 0.31 eV too low (28%), and its 0/−1 levels 0.13 eV too high (12%). On SiC those of a C adatom over a second-layer C, which may not be the measured centre, were 2.01 eV too high (62%). Against 46 measured levels of main-group defects in bulk crystals, placed in the middle of such stacks' channels, HSE06 gave a value for 43, and was 0.13 eV off on average (7% of the gap). That missed our marks, but beat predicting no change between like cases. Against 24 measured levels of transition metals placed likewise, HSE06 was 0.18 eV off on average (13% of the gap). That passed our check. Against 9 measured levels in insulators, which are less surely assigned, HSE06 gave a value for 7, and was 0.54 eV off on average (8% of the insulator's calculated gap), mostly too low. That missed our marks, but beat predicting no change between like cases. Against 36 measured valence offsets at insulators, HSE06 was 0.73 eV off on average (36% of their size), mostly too low. That missed our marks, but beat predicting no change between like cases. HSE06's isotropic hyperfine couplings were a median of 22% from 9 measured ones. That missed our marks, but beat predicting no change between like cases. A 4×4 k-mesh moved r²SCAN's formation energies of seven defects by up to 0.03 eV (about 1%) in a stack on Si that is 12 Å wide, and a Si vacancy's by 0.18 eV (about 5%) in one of 11 Å. The search for forms had one round unless the method says two, and it can miss a lower one, above all in a glass. After one round, a harder search put some charge over 0.1 eV lower in r²SCAN in 18 of 70 random defects, by 0.55 eV on average (19% of those formation energies) and up to 1.3. After two, a third round did so in 8 of 50 others, by 0.47 eV on average (23% of those formation energies) and up to 1.0. A state with fewer than two unpaired electrons had our DFT code's light search for lower electronic states, and its standard one lowered none of 180 such states. In 139 defects, VASP's r²SCAN levels on the same structures differed by 0.02 eV on average (0.8% of the first layer's HSE06 gap). In 73 cases drawn at random, a wider search from another seed found a passivated form over 0.1 eV lower in r²SCAN for 21, by up to 3.44 eV (74% of its binding energy). In 69 cases, VASP's r²SCAN binding energy on the same structures differed by 0.03 eV on average (0.5%).", "notes": ["Bare: The defect may have further levels in its own layer's wider gap, since a charge whose orbital lies in the bands of monolayer MoS₂ can't be kept on it here.", "With the passivant: No other charge was run, as no form had an orbital at the defect that could take one in that range. This cell can't show a shallow level.", "With the passivant: The defect may have further levels in its own layer's wider gap, since a charge whose orbital lies in the bands of monolayer MoS₂ can't be kept on it here."], "conventions": "Edges, levels and orbitals count from each functional's own valence edge of monolayer MoS₂, where that layer comes nearest to the bare defect. A built-in field makes that edge vary with depth, which moves any energy that changes the charge. A binding energy is what it takes to remove the passivant, and a reaction energy is negative where passivation gives energy off. An energy at an edge or at mid-gap has the Fermi level there in monolayer MoS₂, and each defect in its lowest held charge. Atoms keep their numbers in the clean stack, added ones follow those, and z runs across the layers. Each near atom is at its periodic image nearest the defect, so a bond may cross the cell's edge. An IAO charge is an atom's charge in our DFT code's intrinsic atomic orbitals.", "band_edges_eV": {"HSE06": {"monolayer MoS₂": {"valence": 0.0, "conduction": 2.12}, "amorphous HfO₂": {"valence": -0.83, "conduction": 4.73}}, "HISS": {"monolayer MoS₂": {"valence": 0.0, "conduction": 2.14}, "amorphous HfO₂": {"valence": -1.26, "conduction": 5.1}}, "TASK": {"monolayer MoS₂": {"valence": 0.0, "conduction": 1.76}, "amorphous HfO₂": {"valence": -0.37, "conduction": 4.95}}, "r²SCAN": {"monolayer MoS₂": {"valence": 0.0, "conduction": 1.73}, "amorphous HfO₂": {"valence": -0.42, "conduction": 3.99}}}, "reaction_energy_at_mid-gap_eV": {"exchanging atoms with F₂ molecules and O₂ molecules": {"HSE06": -2.94, "HISS": -3.23, "r²SCAN": -2.76}}, "effect on the gap of monolayer MoS₂": {"bare, it has a deep level in the gap; with the passivant, it is neutral across the gap": ["HSE06", "HISS", "r²SCAN"]}, "lowest_held_charges_as_the_Fermi_level_rises_through_that_gap": {"bare": {"HSE06": ["0", "−1"], "HISS": ["0", "−1"], "TASK": ["0", "−1"], "r²SCAN": ["0", "−1"]}, "passivated": {"HSE06": ["0"], "HISS": ["0"], "r²SCAN": ["0"]}}, "charge_transition_levels_eV": {"bare": {"0/−1": {"HSE06": 0.43, "HISS": 0.61, "TASK": 0.15, "r²SCAN": 0.14}}, "passivated": "No deep level was found."}, "agreement_of_the_functionals": {"all_give_the_reaction_with_the_elements_one_sign": true, "all_give_one_effect_on_the_gap": true}, "bare_at_mid-gap_in_HSE06": [{"charge": "−1", "net_spin_moment_mu_B": 0, "atoms": [{"atom": "O137", "bonds_angstrom": {"Hf70": 1.972, "Hf60": 1.983}, "bond_angles_degrees": [102.1], "iao_charge": -0.78, "iao_charge_in_the_clean_stack": -0.79}], "largest_move_of_a_host_atom_angstrom": {"within 5 Å": 0.18, "beyond": 0.06}, "localised_orbitals": [{"eV": -0.62, "spin": "both", "filling": 1.0, "share_on_the_near_atoms": 0.58, "largest_shares": {"O137": 0.35, "O127": 0.11}}], "included_correction_for_periodic_images_eV": 0.06}], "passivated_in_HSE06": [{"charge": "0", "net_spin_moment_mu_B": 0, "atoms": [{"atom": "F199", "bonds_angstrom": {"Hf70": 2.115, "Hf60": 2.166}, "bond_angles_degrees": [99.9], "iao_charge": -0.52}], "new_bonds_angstrom": {"Hf60–F199": 2.17, "Hf70–F199": 2.11}, "largest_move_of_a_host_atom_angstrom": {"within 5 Å": 0.08, "beyond": 0.06}, "included_correction_for_periodic_images_eV": 0.0, "near_atoms_angstrom": {"F199": [0.0, 0.0, 0.0], "Hf70": [1.54, 1.44, 0.17], "Hf60": [-0.07, -0.71, 2.04], "O126": [1.29, 0.94, 2.07], "O170": [-1.6, -1.77, 1.13], "O157": [-1.66, 0.89, 1.86], "O127": [2.68, -0.11, -0.09], "S46": [0.08, -1.12, -2.74], "O155": [-0.22, 3.01, 0.51], "O161": [1.54, -1.92, 2.05], "S18": [-1.53, 1.65, -2.71], "Hf73": [-3.2, -0.55, 1.48], "S30": [1.64, 1.64, -2.71], "H191": [-0.16, 3.62, -0.24], "Hf89": [3.48, -1.47, 1.04], "H193": [2.1, -3.32, -0.4], "O172": [-0.28, 0.15, 3.94]}}], "run_times": ["r²SCAN relaxation in our DFT code, 7 runs (197 to 198 atoms): 98 to 399 s each on 16 vCPUs (AMD EPYC).", "search of the defect's forms with the learned potential PET-MAD, 2 runs (197 atoms): 117 to 148 s each on 16 vCPUs (AMD EPYC, Intel Xeon).", "r²SCAN single point with a search for lower states in our DFT code, 3 runs (197 to 198 atoms): 243 to 570 s each on 16 vCPUs (AMD EPYC).", "r²SCAN rough single points on the proposed forms in our DFT code, 2 runs (197 atoms): 73 to 140 s each on 16 vCPUs (AMD EPYC).", "HSE06 relaxation in our DFT code (198 atoms): 648 s on 16 vCPUs (AMD EPYC).", "HSE06 single point with a search for lower states in our DFT code, 3 runs (197 to 198 atoms): 53 to 58 s each on one H200.", "HSE06 relaxation in our DFT code, 3 runs (197 atoms): 24 to 41 s each on one H200.", "HISS single point with a search for lower states in our DFT code, 2 runs (197 atoms): 98 to 116 s each on one H200.", "HISS single point with a search for lower states in our DFT code, 2 runs (197 to 198 atoms): 82 to 92 s each on one H100.", "TASK single point with a search for lower states in our DFT code, 3 runs (197 to 198 atoms): 240 to 501 s each on 16 vCPUs (AMD EPYC).", "r²SCAN relaxation in our DFT code, 2 runs (197 atoms): 14 to 16 s each on one H100.", "r²SCAN single point with a search for lower states in our DFT code (197 atoms): 36 s on one H100.", "HSE06 relaxation in our DFT code (197 atoms): 19 s on one H100.", "HSE06 single point with a search for lower states in our DFT code (197 atoms): 61 s on one H100."]}